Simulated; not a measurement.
{"formula": "LaTi2Ni2", "space_group": "I4/mmm", "property": "orbital make-up of the electronic states", "method": {"name": "r²SCAN, with Löwdin's projections of the states", "program": "our DFT code", "known_error": "In our tests on 61 crystals, our DFT code and VASP agreed within 0.05 eV on a centre and 1 point on a share nine times in ten, but another choice of orbitals often changes a share by 10 to 60% of itself, and typically moves a centre by 0.1 eV, or by 0.3 for an early metal's d and 0.7 for a metal's p."}, "notes": ["Our DFT code projects the states on free atoms' orbitals, made orthogonal by Löwdin's method, and our own script averages over energy, so counts and shares are approximate.", "A shell's centre is the mean energy of the middle 80% of its filled states, over all its element's atoms, and its marks are the means around their 10% and 90% points. Its count includes its share of the bonds, so a formally empty shell has one too.", "Energies are from the Fermi level, and states are counted down to −12 eV, or −17 for La 5d and Ti 3d. A shell may have gaps between its marks, so its centre is a mean and needn't be a level. Weight in a distant band can pull a mark far out, and the centre too.", "Densities of states are of both spins, and are converged to about 5%, except beside narrow peaks and in dips. Those at the Fermi level are averaged over about 0.1 eV, so beside a steep edge they take in its tail.", "The rest of the states lies in shells that aren't named, such as most elements' outer s, or in no orbital, as between the atoms. Most metals' empty p shells aren't projected on, so their neighbours' counts and shares take in part of that weight.", "The d shell of La is wide enough to take in part of the neighbours' states, so its weight in the filled states and at the Fermi level can be too high.", "The f shell of La is empty in the free atom, so its count is mixed in from other states, and its weight in the filled states and at the Fermi level depends much on the projection."], "values": {"filled_shells": {"La 5d": {"electrons_per_atom": 2.6, "centre_eV": -1.99, "lower_mark_eV": -4.1, "upper_mark_eV": -0.3}, "La 4f": {"electrons_per_atom": 0.2, "centre_eV": -1.66, "lower_mark_eV": -3.1, "upper_mark_eV": -0.2}, "Ti 3d": {"electrons_per_atom": 2.9, "centre_eV": -1.82, "lower_mark_eV": -3.4, "upper_mark_eV": -0.3}, "Ni 3d": {"electrons_per_atom": 8.8, "centre_eV": -2.64, "lower_mark_eV": -3.2, "upper_mark_eV": -1.8}}, "states_at_the_fermi_level_per_eV_per_atom": 0.79, "mean_states_per_eV_per_atom_in_ranges_from_the_fermi_level": {"−1.5 to 0 eV": 0.8, "−0.3 to 0 eV": 0.78, "0 to 0.3 eV": 0.86, "0 to 1.5 eV": 1.39}, "shares_at_the_fermi_level_percent": {"Ti 3d": 40, "La 5d": 25, "Ni 3d": 16, "La 4f": 2, "the rest": 17}, "states_at_the_fermi_level_per_eV_per_atom_of_its_element": {"La 5d": 0.98, "La 4f": 0.083, "Ti 3d": 0.8, "Ni 3d": 0.32}}, "structure": {"cell": {"a": 4.27, "c": 10.006}, "sites": [["La", "2a", 0, 0, 0], ["Ti", "4d", 0, 0.5, 0.25], ["Ni", "4e", 0, 0, 0.3754]], "relaxed_in": "r²SCAN", "starting_structure": "a calculated one from the Alexandria database"}, "ground_state": {"method": "r²SCAN", "program": "our DFT code", "energy_above_hull_meV_per_atom": 109, "magnetic_order": "none"}, "notes_on_the_results": {"notes": ["Within 1.5 eV of the Fermi level the density of states, per eV and atom and averaged over about 0.1 eV, is highest (1.88) at +0.75 eV. Within 1.5 eV of the Fermi level it is lowest (0.51) at −1.10 eV."]}, "run_times": {"this_property": ["Our DFT code, r²SCAN single point with density of states (5 atoms, 9×9×9 k-mesh, 17×17×17 k-mesh for the density of states): 31 s on 4 vCPUs (AMD EPYC)."]}}